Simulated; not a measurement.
{"formula": "W2Ru5AlB2", "space_group": "P4/mbm", "property": "Bader charges", "method": {"name": "r²SCAN, with Bader's analysis of the density", "program": "our DFT code", "known_error": "In our tests on over 100 crystals, our DFT code's and VASP's mean charges of an element differed by 0.01 e in the median, and by about 0.3 e at most, in perchlorates, where our DFT code's match a calculation with all the electrons."}, "notes": ["Sites are numbered by element in the order of the structure's list, and are given only where an element's atoms differ by 0.05 e or more.", "A Bader charge is not an oxidation state: in a salt it's usually smaller, and in an alloy it also counts how the atoms share the space.", "Our own script averages the atoms' charges, and gives any maximum of the density on a bond between two like atoms of a non-metal or metalloid to those atoms.", "Electrons between the atoms, as in an electride, count as an atom's unless the density has a maximum there.", "The values leave out spin–orbit coupling."], "values": {"mean_charges_e": {"W": 0.95, "Ru": -0.74, "Al": 2.09, "B": -0.15}, "charges_of_unlike_sites_e": {"Ru1": -0.33, "Ru2": -0.84}, "mean_basin_volumes_Å3": {"W": 13.9, "Ru": 15.6, "Al": 4.7, "B": 6.5}}, "structure": {"cell": {"a": 9.233, "c": 2.893}, "sites": [["W", "4g", 0.1787, 0.6787, 0], ["Ru", "2c", 0, 0.5, 0.5], ["Ru", "8j", 0.0677, 0.2155, 0.5], ["Al", "2a", 0, 0, 0], ["B", "4g", 0.3748, 0.8748, 0]], "relaxed_in": "r²SCAN", "starting_structure": "a calculated one from the Alexandria database"}, "ground_state": {"method": "r²SCAN", "program": "our DFT code", "energy_above_hull_meV_per_atom": 0, "magnetic_order": "none"}, "run_times": {"this_property": ["Our DFT code, r²SCAN single point with Bader charges (20 atoms, 352 k-points): 34 s on 16 vCPUs (Intel Xeon)."]}}